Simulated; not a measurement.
{"series": "adsorption of a growth species, as the face changes (reaction: GaCl(g) → GaCl*; crystal: AlAs; cover: none)", "what_changes": "the face", "about": "These values are gathered from the members' own records, and the series may have further members that aren't given here. A pair of members is compared in the methods that have both. The methods disagree on it if two put it in opposite orders, each by more than any stated margin, and it's otherwise too close to tell if one is within that margin. Signs are counted likewise. A percentage is null where the mean size is within the margin. Agreement between methods doesn't show that they're right.", "quantities": [{"quantity": "the adsorption energy, in eV", "methods_and_checks": ["Plane-wave PAW DFT on slabs in VASP 6.6.1, with no zero-point terms. A learned potential proposed the structures, r²SCAN+rVV10 converged them, and any other method is a single point on those. This sort of step hasn't been checked against measurements. Where 17 of our saddles' energies from the gas were set against experiments, mostly for small molecules on silicon and metals, r²SCAN+rVV10 was off by 0.38 eV on average (70% of their mean size), and too low in 16. On the same structures the error was 0.30 eV (55%) in rev-vdW-DF2, 0.28 eV (51%) in RPBE. These checks, and any counts of repeated searches, are from calculations in our DFT code, another code. On our DFT code's structures for 81 cases, VASP's barriers and energies differed from that code's by a mean 0.016 eV in r²SCAN+rVV10 (1.4% of their mean size), by 0.009 eV or less in HSE06-D3(BJ) and RPBE (under 1%), and by 0.031 eV in rev-vdW-DF2 (3%). In the 38 quickest of 64 cases that were repeated whole, r²SCAN+rVV10's values differed by a median 0.013 eV (1%). But three of those searches ended with another path or site, and had values up to fourfold, or 1.5 eV, apart. RPBE has no dispersion term, so can put a state that dispersion binds, as it does a large adsorbed molecule, far too high. The methods' agreement is therefore also counted without it."], "members": [{"member": "(001)-c(4×4)β", "note": "Its own record lists a doubt. It opens a bond of the surface's as it binds.", "r²SCAN+rVV10": -1.33, "HSE06-D3(BJ)": -1.4, "rev-vdW-DF2": -0.91, "RPBE": -0.3}, {"member": "(110)", "r²SCAN+rVV10": -1.81, "HSE06-D3(BJ)": -1.9, "rev-vdW-DF2": -1.55, "RPBE": -0.84}], "agreement": {"margin": 0.03, "all methods but RPBE": {"on_each_member's_sign": {"agree": 2, "disagree": 0}, "on_each_pair's_order": {"agree": 1, "disagree": 0}}, "all methods": {"on_each_member's_sign": {"agree": 2, "disagree": 0}, "on_each_pair's_order": {"agree": 1, "disagree": 0}}, "HSE06-D3(BJ) against r²SCAN+rVV10": {"on_each_member's_sign": {"agree": 2, "disagree": 0}, "on_each_pair's_order": {"agree": 1, "disagree": 0}, "mean_difference": -0.08, "mean_absolute_difference_as_percent_of_the_mean_size": 5.1, "mean_absolute_difference_in_changes_between_members_as_percent_of_their_mean_size": 4.2}, "rev-vdW-DF2 against r²SCAN+rVV10": {"on_each_member's_sign": {"agree": 2, "disagree": 0}, "on_each_pair's_order": {"agree": 1, "disagree": 0}, "mean_difference": 0.34, "mean_absolute_difference_as_percent_of_the_mean_size": 21.7, "mean_absolute_difference_in_changes_between_members_as_percent_of_their_mean_size": 33.3}, "RPBE against r²SCAN+rVV10": {"on_each_member's_sign": {"agree": 2, "disagree": 0}, "on_each_pair's_order": {"agree": 1, "disagree": 0}, "mean_difference": 1.0, "mean_absolute_difference_as_percent_of_the_mean_size": 63.7, "mean_absolute_difference_in_changes_between_members_as_percent_of_their_mean_size": 12.5}}}]}